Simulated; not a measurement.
{"formula": "MgIn2S4", "space_group": "Fd-3m", "property": "electric field gradients and quadrupole couplings", "method": {"name": "r²SCAN", "program": "dft", "known_error": "In our tests on 74 crystals, 83 quadrupole couplings of various elements lay typically 10% from the measured ones, and within 25% four times in five, though small ones can be far off."}, "notes": ["The gradients are for atoms at rest. Vzz is the tensor's principal value of largest size. A coupling is the size of eQVzz/h, for the isotope's tabulated quadrupole moment Q (Stone, IAEA, INDC(NDS)-0833, 2021).", "Spin–orbit coupling is left out, which can move the gradients at and beside In. In our tests it moved some heavy elements' by next to nothing, and Bi's in Bi₂Se₃ by over half.", "The remaining notes are on the crystal's structure and ground state.", "The gap in r²SCAN is typically 20 to 30% too narrow, by our tests."], "caution": "The crystal's structure or ground state is in some doubt; see the notes after the results.", "structure": {"origin_choice": 2, "cell": {"a": 10.802}, "sites": [["Mg", "8a", 0.125, 0.125, 0.125], ["In", "16d", 0.5, 0.5, 0.5], ["S", "32e", 0.2571, 0.2571, 0.2571]], "relaxed_in": "r²SCAN", "starting_structure": "a calculated one from the Materials Project"}, "values": {"sites": {"Mg": {"Vzz_1e21_V_per_m2": 0.0}, "In": {"Vzz_1e21_V_per_m2": -0.88, "asymmetry": 0.0, "Vzz_axis": "along ⟨111⟩", "isotope": "115In", "quadrupole_coupling_size_MHz": 16.4, "highest_NQR_line_MHz": 2.73}, "S": {"Vzz_1e21_V_per_m2": -0.22, "asymmetry": 0.0, "isotope": "33S", "quadrupole_coupling_size_MHz": 0.377, "highest_NQR_line_MHz": 0.188}}}, "ground_state": {"method": "r²SCAN", "program": "dft", "energy_above_hull_meV_per_atom": 0, "magnetic_order": "none"}, "notes_on_the_results": {"notes": ["By Löwdin's projections, In's p orbital along the axis of Vzz holds 0.50 electrons, and the two across it 0.52 each on average. These counts move charge from anions to cations, so they compare only between sites with like neighbours, and to about 0.03 electron. So small an imbalance says little about the gradient.", "The remaining notes are on the crystal's structure and ground state.", "Only estimates put some other structures of this formula higher, so one may still be lower. They rest partly on a stored DFT result in the DFT code's r²SCAN+rVV10, shifted by a fit to the scale of the DFT code's r²SCAN, and partly on a structure that a learned potential relaxed, and DFT didn't."]}, "run_times": {"this_property": ["r²SCAN single point with electric field gradients (14 atoms, 5×5×5 k-mesh): 7 s on 4 vCPUs (AMD EPYC).", "r²SCAN single point (14 atoms, 5×5×5 k-mesh): 4 s on 4 vCPUs (AMD EPYC).", "Together these used 44 vCPU-seconds."]}}